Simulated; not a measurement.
{"formula": "Nb6MoNi", "space_group": "I4/mmm", "property": "orbital make-up of the electronic states", "method": {"name": "r²SCAN, with Löwdin's projections of the states", "program": "our DFT code", "known_error": "In our tests on 61 crystals, our DFT code and VASP agreed within 0.05 eV on a centre and 1 point on a share nine times in ten, but another choice of orbitals often changes a share by 10 to 60% of itself, and typically moves a centre by 0.1 eV, or by 0.3 for an early metal's d and 0.7 for a metal's p."}, "notes": ["Our DFT code projects the states on free atoms' orbitals, made orthogonal by Löwdin's method, and our own script averages over energy, so counts and shares are approximate.", "A shell's centre is the mean energy of the middle 80% of its filled states, over all its element's atoms, and its marks are the means around their 10% and 90% points. Its count includes its share of the bonds, so a formally empty shell has one too.", "Energies are from the Fermi level, and states are counted down to −12 eV, or −17 for Nb 4d and Mo 4d. A shell may have gaps between its marks, so its centre is a mean and needn't be a level. Weight in a distant band can pull a mark far out, and the centre too.", "Densities of states are of both spins, and are converged to about 5%, except beside narrow peaks and in dips. Those at the Fermi level are averaged over about 0.1 eV, so beside a steep edge they take in its tail.", "The rest of the states lies in shells that aren't named, such as most elements' outer s, or in no orbital, as between the atoms. Most metals' empty p shells aren't projected on, so their neighbours' counts and shares take in part of that weight."], "structure": {"cell": {"a": 4.55, "c": 13.017}, "sites": [["Nb", "4e", 0, 0, 0.2482], ["Nb", "8g", 0, 0.5, 0.1204], ["Mo", "2a", 0, 0, 0], ["Ni", "2b", 0, 0, 0.5]], "relaxed_in": "r²SCAN", "starting_structure": "a calculated one from the Alexandria database"}, "values": {"filled_shells": {"Nb 4d": {"electrons_per_atom": 4.2, "centre_eV": -2.07, "lower_mark_eV": -3.8, "upper_mark_eV": -0.5}, "Mo 4d": {"electrons_per_atom": 5.4, "centre_eV": -2.17, "lower_mark_eV": -3.8, "upper_mark_eV": -0.6}, "Ni 3d": {"electrons_per_atom": 8.7, "centre_eV": -2.25, "lower_mark_eV": -3.3, "upper_mark_eV": -0.9}}, "states_at_the_fermi_level_per_eV_per_atom": 0.69, "mean_states_per_eV_per_atom_in_ranges_from_the_fermi_level": {"−1.5 to 0 eV": 1.2, "−0.3 to 0 eV": 0.74, "0 to 0.3 eV": 0.83, "0 to 1.5 eV": 0.81}, "shares_at_the_fermi_level_percent": {"Nb 4d": 69, "Mo 4d": 9, "Ni 3d": 9, "the rest": 13}, "states_at_the_fermi_level_per_eV_per_atom_of_its_element": {"Nb 4d": 0.64, "Mo 4d": 0.53, "Ni 3d": 0.48}}, "ground_state": {"method": "r²SCAN", "program": "our DFT code", "energy_above_hull_meV_per_atom": 78, "magnetic_order": "none"}, "notes_on_the_results": {"notes": ["Within 1.5 eV of the Fermi level the density of states, per eV and atom and averaged over about 0.1 eV, is highest (1.50) at the lower end of that range. Within 1.5 eV of the Fermi level it is lowest (0.40) at +0.90 eV."]}, "run_times": {"this_property": ["Our DFT code, r²SCAN single point with density of states (8 atoms, 8×8×8 k-mesh, 15×15×15 k-mesh for the density of states): 16 s on 16 vCPUs (AMD EPYC)."]}}